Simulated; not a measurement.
{"title": "Cl* → Cl(g), at a surface C atom at a step's edge on otherwise H-covered 4H-SiC(0001) with bilayer steps", "sort": "desorption of a radical", "process": "epitaxy on 4H-SiC from the vapour, or its doping, pretreatment or contamination", "equation": "Cl* → Cl(g)", "surface": "H-covered 4H-SiC(0001) with bilayer steps: the face that ends in Si, with a strip of the top bilayer, four zigzag chains wide, that runs along ⟨11-20⟩ and repeats every eight. The slab is two atomic layers thinner between the strips. The site is at the edge that ends in atoms with one dangling bond each. At the other edge, a top atom of Si is bonded to the lower terrace, and one of C bears two H. The terraces are far narrower than an off-axis wafer's, and only one of the polytype's two sorts of bilayer is on top. Each dangling bond bears H, except at the reacting site. The site is two neighbouring atoms of a step's edge (C and C), of which the first bears Cl and the second H. The step takes place at the first of those two atoms. In the equation, * marks a group on the surface.", "series": [{"series": "desorption of a radical, as the face changes (reaction: Cl* → Cl(g); crystal: 4H-SiC; cover of the other sites: H; other atom's group: H)", "what_changes": "the face", "here": "(0001) with bilayer steps, at a surface C atom at a step's edge"}, {"series": "desorption of a radical, as the reaction changes (crystal: 4H-SiC; face: (0001) with bilayer steps; cover of the other sites: H; other atom's group: H; at a surface C atom at a step's edge)", "what_changes": "the reaction", "here": "Cl* → Cl(g)"}], "method": {"slab": "The slab has 6 atomic layers, and was built at the bulk's r²SCAN+rVV10 lattice constants. Its lowest two layers are held, as is the underside's ending of H. The top's reconstruction and cover were chosen, and weren't tested against others. For this record DFT relaxed all but the 96 held atoms of the slab's 224 (Si₈₀C₈₀H₆₃Cl), in a periodic cell of 12.30 by 21.30 Å at 90° (2.62 nm²) that is 20 Å high.", "dft": "Plane-wave PAW DFT in our DFT code, with a cutoff of 510 eV (around which the plane waves fade out), the single k-point (0.25, 0.25), Gaussian smearing of 0.02 eV and a dipole correction. Each gas is one molecule in a box, at the same cutoff. Structures were converged on r²SCAN+rVV10's own forces, to 0.03 eV/Å unless a doubt says otherwise, by our optimiser, in which a learned potential only chooses the next point. Each energy is then a single point with a search for lower electronic states, magnetic ones included. The values in HSE06-D3(BJ), rev-vdW-DF2, RPBE and ωB97M-V are such single points on r²SCAN+rVV10's structures, and not those methods' own minima or saddles. RPBE has no dispersion term, so can put a state that dispersion binds, as it does a large adsorbed molecule, far too high.", "search": "Where a state's sites or forms were searched, that was done with the potential PET-MAD (PET-MAD-S 1.6, learned from r²SCAN without spin), with D3(BJ) added. DFT relaxed the lowest few, and its lowest is given, passing over any that were seen to have split or swapped atoms. A lower form may exist."}, "known_errors": ["Too few measurements were found to check this sort of step. Against the measured barrier to methyl's desorption from GaAs(001), whose face and coverage needn't be ours, r²SCAN+rVV10 was 0.37 eV too low (19% of its size). On the same structures the error was 0.26 eV (13%) in HSE06-D3(BJ), 0.36 eV (18%) in rev-vdW-DF2, 0.74 eV (38%) in RPBE.", "On our structures, mostly of non-metals, VASP's single points repeated 133 of r²SCAN+rVV10's barriers to 0.008 eV on average (1% of their mean size), and 159 reaction energies to 0.012 eV (1%). A finer k-mesh moved such values by under 0.01 eV on average (under 1%), and by 0.17 eV at most.", "Energies are electronic ones, extrapolated to no smearing, with no zero-point, thermal or entropy terms and no spin–orbit coupling. They hold for this slab and coverage, and the slab's size wasn't varied for this case."], "values": [{"quantity": "desorption energy", "definition": "The energy that it takes to break the C–Cl bond and carry the radical to the gas, with the surface relaxed before and after. No path between the two was calculated.", "eV": {"r²SCAN+rVV10": 3.15, "HSE06-D3(BJ)": 3.31, "rev-vdW-DF2": 3.31, "RPBE": 2.67, "ωB97M-V": 3.4}, "agreement": "The slab's 4 methods with dispersion agree on the sign, and span 0.25 eV, or 8% of r²SCAN+rVV10's value. RPBE, without dispersion, has the same sign as r²SCAN+rVV10."}], "states": {"about": "All of these are r²SCAN+rVV10's, unless a key names another method. An atom's number is its place in the cell, and a bonded neighbour is any atom within about 1.3 times the sum of the covalent radii, which at a saddle can be a mere contact. Bader's charges are left out where their basins were doubtful, and on a slab with covalent bonds between like atoms, where their signs can mislead. Löwdin's are on another scale, and are too positive by the electrons that their orbitals miss, as their mean shows. Atoms' moments are Hirshfeld's. A slab's gap and edges are those of the whole thin slab at its k-points, surface states and underside included, so they aren't the material's own. Those points omit Γ, so they can overstate even the slab's gap, and serve only to compare states. The dipole is the whole cell's, and is positive where its positive end is on top.", "each": [{"state": "the surface before", "formula": "Si₈₀C₈₀H₆₃Cl", "forms_relaxed_by_dft": 2, "bonded_neighbours_Å": {"C30": "Cl224 1.84, Si15 1.88, Si14 1.88, Si46 1.91", "Cl224": "C30 1.84"}, "loewdin_charges_e": {"C30": -0.71, "Cl224": -0.04, "mean of all atoms": 0.04}, "gap_eV": {"r²SCAN+rVV10": 3.34, "HSE06-D3(BJ)": 3.97}, "band_edges_from_the_vacuum_eV": {"r²SCAN+rVV10": {"highest_filled": -6.0, "lowest_empty": -2.66}, "HSE06-D3(BJ)": {"highest_filled": -6.39, "lowest_empty": -2.42}}, "dipole_e_Å": -2.46, "positions_Å": "Si14 3.05 8.72 12.77; Si15 6.17 8.72 12.77; C30 4.61 9.58 12.16; Si46 4.61 9.76 10.26; Cl224 4.61 11.12 13.16"}, {"state": "the surface after", "formula": "Si₈₀C₈₀H₆₃", "forms_relaxed_by_dft": 2, "bonded_neighbours_Å": {"C30": "Si15 1.85, Si14 1.85, Si46 1.85"}, "loewdin_charges_e": {"C30": -0.78, "mean of all atoms": 0.04}, "moments_muB": {"cell": 1.0, "C30": 0.61}, "gap_eV": {"r²SCAN+rVV10": 1.69, "HSE06-D3(BJ)": 2.38}, "band_edges_from_the_vacuum_eV": {"r²SCAN+rVV10": {"highest_filled": -5.94, "lowest_empty": -4.25}, "HSE06-D3(BJ)": {"highest_filled": -6.32, "lowest_empty": -3.94}}, "dipole_e_Å": -2.4, "positions_Å": "Si14 3.06 8.78 12.76; Si15 6.16 8.78 12.76; C30 4.61 9.50 12.06; Si46 4.61 9.75 10.23"}, {"state": "Cl in the gas", "formula": "Cl", "bonded_neighbours_Å": {"Cl1": "none"}, "loewdin_charges_e": {"Cl1": 0.01, "mean of all atoms": 0.01}, "moments_muB": {"molecule": 1.0, "Cl1": 1.0}}]}, "run_times": ["relaxations with the learned potential PET-MAD and D3(BJ), 2 runs (223 to 224 atoms): 38 to 39 s each on 8 vCPUs (AMD EPYC, Intel Xeon).", "r²SCAN+rVV10 relaxation in our DFT code, with the learned potential PET-MAD choosing the steps, 4 runs (223 to 224 atoms): 57 to 342 s each on 16 vCPUs (AMD EPYC, Intel Xeon).", "r²SCAN+rVV10 single point in our DFT code, with a search for lower electronic states, 4 runs (223 to 224 atoms): 111 to 265 s each on 16 vCPUs (AMD EPYC).", "rev-vdW-DF2 single point in our DFT code, with a search for lower electronic states, 2 runs (223 to 224 atoms): 73 to 142 s each on 16 vCPUs (AMD EPYC).", "RPBE single point in our DFT code, with a search for lower electronic states, 2 runs (223 to 224 atoms): 81 to 127 s each on 16 vCPUs (AMD EPYC).", "HSE06-D3(BJ) single point in our DFT code, with a search for lower electronic states, 2 runs (223 to 224 atoms): 21 to 32 s each on one H200.", "ωB97M-V single point in our DFT code, with a search for lower electronic states, 2 runs (223 to 224 atoms): 72 to 84 s each on one H200.", "r²SCAN+rVV10 relaxation of a molecule in our DFT code, with the learned potential PET-MAD choosing the steps (1 atoms): 79 s on 8 vCPUs (AMD EPYC).", "r²SCAN+rVV10 single point of a molecule in our DFT code, with a search for lower electronic states (1 atoms): 112 s on 8 vCPUs (AMD EPYC).", "rev-vdW-DF2 single point of a molecule in our DFT code, with a search for lower electronic states (1 atoms): 89 s on 8 vCPUs (AMD EPYC).", "RPBE single point of a molecule in our DFT code, with a search for lower electronic states (1 atoms): 29 s on 8 vCPUs (AMD EPYC).", "HSE06-D3(BJ) single point of a molecule in our DFT code, with a search for lower electronic states (1 atoms): 28 s on 8 vCPUs (AMD EPYC).", "ωB97M-V single point of a molecule in our DFT code, with a search for lower electronic states (1 atoms): 81 s on 8 vCPUs (AMD EPYC)."]}